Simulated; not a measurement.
{"formula": "HgAsP", "space_group": "R3m", "property": "infrared spectrum", "method": {"name": "r²SCAN+rVV10, from the harmonic vibrations at Γ and the Born charges, with the response to a field in r²SCAN", "program": "dft", "known_error": "In our tests of r²SCAN on 200 measured infrared and Raman lines of 41 crystals, half of the frequencies were within 1.6% and nine in ten within 7%, soft ones worst, but no intensity was compared with a measurement."}, "notes": ["By symmetry, the optical modes are 2A1 + 2E, seen in both Raman and infrared spectra.", "Only a few kinds of bond are examined in naming a mode's motion, so it may also stretch others.", "The lines are at their harmonic, transverse frequencies. Stability away from Γ wasn't calculated. Intensities are areas, averaged over directions and for a mole of the formula as it's written. A relative one has the largest as 100. Brackets give the direction of the field that is absorbed. Only the main shares of the kinetic energy are given.", "The values leave out spin–orbit coupling.", "The remaining notes are on the crystal's structure and ground state.", "Without spin–orbit coupling, a narrow gap in r²SCAN+rVV10 of a compound of Sb, Te, Hg or Tl can be too wide as well as too narrow."], "values": {"infrared_active_lines": 4, "strongest_line_cm-1": 339, "its_intensity_km_per_mol": 24.8, "total_intensity_km_per_mol": 25.8, "highest_polar_longitudinal_frequency_cm-1": 427, "lines": [{"frequency_cm-1": 22, "symmetry": "E (⊥ c)", "relative_intensity": 4, "raman_active": true, "kinetic_energy": "As 47%, Hg 35%, P 19%"}, {"frequency_cm-1": 55, "symmetry": "A1 (∥ c)", "relative_intensity": 0, "raman_active": true, "kinetic_energy": "As 46%, Hg 35%, P 19%"}, {"frequency_cm-1": 339, "symmetry": "E (⊥ c)", "relative_intensity": 100, "raman_active": true, "kinetic_energy": "P 71%, As 29%", "motion": "stretches As–P"}, {"frequency_cm-1": 427, "symmetry": "A1 (∥ c)", "relative_intensity": 0, "raman_active": true, "kinetic_energy": "P 71%, As 29%", "motion": "stretches As–P"}]}, "structure": {"cell": {"a": 3.413, "c": 22.104}, "sites": [["Hg", "3a", 0, 0, 0], ["As", "3a", 0, 0, 0.1948], ["P", "3a", 0, 0, 0.4689]], "relaxed_in": "r²SCAN+rVV10", "starting_structure": "a calculated one from the Alexandria database"}, "ground_state": {"method": "r²SCAN+rVV10", "program": "dft", "energy_above_hull_meV_per_atom": 63, "magnetic_order": "none"}, "notes_on_the_results": {"notes": ["The Born charges, as means over directions and each element's atoms, are 0.11 for Hg, 0.29 for As and −0.40 for P. A line's dipole needn't follow from the mean Born charges, since their principal values run from −0.58 to −0.03 for P.", "The remaining notes are on the crystal's structure and ground state.", "The crystal's relaxation began in space group Cm with 3 atoms in the primitive cell, and ended within 0.03 Å of the higher symmetry of space group R3m."]}, "run_times": {"this_property": ["r²SCAN+rVV10 finite-difference Γ-point phonons with their ground state (3 atoms, 288 k-points): 73 s on 4 vCPUs (Intel Xeon 6975P-C).", "r²SCAN DFPT permittivity and Born charges with their ground state (3 atoms, 288 k-points, 15×15×15 k-mesh for the density and further k-points of its own for the field's response): 9.5 min on 4 vCPUs (AMD EPYC 7R43).", "Together these used 43 vCPU-minutes."]}}